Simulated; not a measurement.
{"formula": "Cu3Se2S", "space_group": "Cc", "property": "electric field gradients and quadrupole couplings", "method": {"name": "r²SCAN", "program": "dft", "known_error": "In our tests on 74 crystals, 83 quadrupole couplings of various elements lay typically 10% from the measured ones, and within 25% four times in five, though small ones can be far off."}, "notes": ["The gradients are for atoms at rest. Vzz is the tensor's principal value of largest size. A coupling is the size of eQVzz/h, for the isotope's tabulated quadrupole moment Q (Stone, IAEA, INDC(NDS)-0833, 2021). A site's number counts its element's sites in the structure's order."], "caution": "Some of these results are doubtful; see the notes after them.", "values": {"sites": {"Cu1": {"Vzz_1e21_V_per_m2": 1.57, "asymmetry": 0.92, "Vzz_axis": "at 89° to its shortest bond (to S)", "isotope": "63Cu", "quadrupole_coupling_size_MHz": 8.34, "highest_NQR_line_MHz": 4.72}, "Cu2": {"Vzz_1e21_V_per_m2": -1.8, "asymmetry": 0.11, "Vzz_axis": "towards a neighbouring S", "isotope": "63Cu", "quadrupole_coupling_size_MHz": 9.58, "highest_NQR_line_MHz": 4.8}, "Cu3": {"Vzz_1e21_V_per_m2": -1.55, "asymmetry": 0.16, "Vzz_axis": "towards a neighbouring S", "isotope": "63Cu", "quadrupole_coupling_size_MHz": 8.24, "highest_NQR_line_MHz": 4.14}, "Se1": {"Vzz_1e21_V_per_m2": 1.08, "asymmetry": 0.69}, "Se2": {"Vzz_1e21_V_per_m2": 1.91, "asymmetry": 0.78}, "S": {"Vzz_1e21_V_per_m2": 0.37, "asymmetry": 0.99, "isotope": "33S", "quadrupole_coupling_size_MHz": 0.62, "highest_NQR_line_MHz": 0.357}}}, "structure": {"cell": {"a": 6.574, "b": 11.315, "c": 6.571, "beta": 110.1}, "sites": [["Cu", "4a", 0, 0.0756, 0], ["Cu", "4a", 0.0044, 0.2415, 0.5165], ["Cu", "4a", 0.0278, 0.4165, 0.0162], ["Se", "4a", 0.384, 0.0833, 0.134], ["Se", "4a", 0.3864, 0.2512, 0.6343], ["S", "4a", 0.3876, 0.4187, 0.1383]], "relaxed_in": "r²SCAN", "starting_structure": "a calculated one from the Alexandria database"}, "ground_state": {"method": "r²SCAN", "program": "dft", "energy_above_hull_meV_per_atom": 19, "magnetic_order": "none"}, "notes_on_the_results": {"notes": ["By Löwdin's projections, Cu1's d orbitals hold 9.61 electrons, and dxy + dx²−y² − (dxz + dyz)/2 − dz² is −0.01, with z along the axis of Vzz; Cu2's d orbitals hold 9.61 electrons, and dxy + dx²−y² − (dxz + dyz)/2 − dz² is +0.01, with z along the axis of Vzz; Cu3's d orbitals hold 9.61 electrons, and dxy + dx²−y² − (dxz + dyz)/2 − dz² is +0.02, with z along the axis of Vzz. These counts move charge from anions to cations, so they compare only between sites with like neighbours, and to about 0.03 electron. A positive imbalance makes Vzz more positive, but uneven p orbitals, which aren't counted, often outweigh it.", "At Se1, Se2 and S, a coarser mesh of k-points may change the gradient by up to a quarter, or by 0.04 × 10²¹ V/m² where it is small.", "Where the asymmetry is near 1, Vzz's sign and axis say little.", "The remaining notes are on the crystal's structure and ground state.", "The crystal lies 19 meV per atom above another structure of this formula, one from OQMD in space group Cmcm."]}, "run_times": {"this_property": ["r²SCAN single point with electric field gradients, 2 runs (12 atoms): 51 s (448 k-points) and 85 s (768 k-points) on 16 vCPUs (Intel Xeon).", "r²SCAN single point (12 atoms, 448 k-points): 26 s on 16 vCPUs (AMD EPYC).", "Together these used 43 vCPU-minutes."]}}